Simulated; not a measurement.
{"formula": "BaSr2WN4", "space_group": "Pbca", "property": "refractive index and optical absorption", "method": {"name": "r²SCAN by independent particles, moved to HSE06's gap, without excitons, local fields, phonons or spin–orbit coupling", "program": "dft", "known_error": "In our tests on 54 crystals with direct gaps over 1.2 eV, it missed the refractive index measured below the gap by 3% on average, while Abbe numbers were about a quarter too high, and absorption near the edge was often only half the measured."}, "notes": ["If p, d or f levels of W form a band edge, spin–orbit coupling mixes them, which can brighten a weak or forbidden transition, though not one that parity forbids.", "The onsets share the error of HSE06's gap. In our tests on 150 semiconductors to which it gave 1 to 4 eV, HSE06 missed the measured gap by 0.3 eV on average, and was up to about 1 eV too narrow in ionic ones.", "The remaining notes are on the crystal's structure and ground state.", "The gap in r²SCAN is typically 20 to 30% too narrow, by our tests."], "values": {"refractive_index_at_long_wavelengths": 2.26, "electronic_permittivity": 5.1, "refractive_index_at_589_nm": 2.37, "refractive_index_at_589_nm_by_polarisation": {"along a": 2.33, "along b": 2.38, "along c": 2.39}, "birefringence_at_long_wavelengths": 0.045, "birefringence_at_589_nm": 0.052, "abbe_number": 15, "onset_of_direct_absorption_at_1_per_μm_eV": 3.47, "onset_above_band_gap_eV": 0.09, "onset_of_direct_absorption_at_10_per_μm_eV": 3.67, "direct_absorption_at_589_nm_per_μm": 0, "efficiency_of_an_ideal_solar_cell_0.5_μm_thick_by_direct_absorption_percent": 1.4}, "structure": {"cell": {"a": 9.815, "b": 11.852, "c": 10.607}, "sites": [["Ba", "8c", 0.1871, 0.1189, 0.2277], ["Sr", "8c", 0.032, 0.1035, 0.6243], ["Sr", "8c", 0.1278, 0.6403, 0.5329], ["W", "8c", 0.196, 0.112, 0.9013], ["N", "8c", 0.063, 0.0103, 0.8453], ["N", "8c", 0.1155, 0.2272, 0.9961], ["N", "8c", 0.1848, 0.5321, 0.0062], ["N", "8c", 0.2082, 0.6705, 0.7635]], "relaxed_in": "r²SCAN", "starting_structure": "a guess, made by putting other elements into another crystal's structure, and relaxing or resizing it with learned potentials"}, "ground_state": {"method": "r²SCAN", "program": "dft", "energy_above_hull_meV_per_atom": 0, "magnetic_order": "none"}, "notes_on_the_results": {"notes": ["Every transition is moved up by 0.65 eV, which makes the least direct gap 3.39 eV, as in HSE06. That is also its band gap, to within 0.02 eV.", "The transition across r²SCAN's least direct gap, at Γ, is weak: its Kane energy 2|p|²/m is 0.09 eV, as a mean over polarisations (0.00 along a, 0.28 along b and 0.00 along c). That is summed over the 2 transitions within about 0.03 eV of the lowest. The first transition at that point whose mean Kane energy is 1 eV or more lies 0.41 eV higher.", "The polarisations' onsets lie close together: their spread, from where one reaches 1 per μm to where all do, is 0.02 eV.", "Up to 10 eV, the mean ε₂, smoothed by 0.1 eV, has peaks of 5.3 at 4.8 eV and 6.3 at 7.0 eV."]}, "run_times": {"this_property": ["HSE06 single point with band energies (64 atoms, 4 k-points, bands at 5 k-points): 80 s on 32 vCPUs (Intel Xeon).", "r²SCAN single point with independent-particle optics (64 atoms, 3×3×3 k-mesh, 654 bands, k·p interpolation between the k-points): 3.1 min on 16 vCPUs (Intel Xeon).", "r²SCAN single point with independent-particle optics (64 atoms, 3×3×3 k-mesh, 1 k-point for the optics, 272 empty bands): 58 s on 16 vCPUs (AMD EPYC).", "Together these used 1.8 vCPU-hours."]}}